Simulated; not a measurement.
{"material": "amorphous Sb₄₂Ge₂₃Te₃₅", "nominal_atomic_percent": {"Ge": 23.0, "Sb": 42.0, "Te": 35.0}, "how_its_cells_were_made": "A learned potential (a NEP) cooled 6 melts of about 100 atoms (starting temperature 1200 K) at 0.7 to 2.1 K/ps, under 0.3 GPa, and another, PET-MAD, annealed them. VASP, in r²SCAN+rVV10 without spin, then relaxed each glass's atoms and volume at 0 K. The melts were cooled under a load, which was chosen to bring six trial glasses near their measured densities. So fast a quench leaves more disorder than a real glass has, and the composition may really crystallise or unmix.", "cell": "Number 6 of 6. One cell's values scatter about the glass's.", "atoms_in_the_cell": {"Ge": 23, "Sb": 42, "Te": 35}, "structure": {"method": "A learned potential's quench, last relaxed in r²SCAN+rVV10 by our DFT code.", "cubic_cell_side_angstrom": 14.635, "positions_angstrom": {"Ge": [[14.23, 11.95, 4.05], [8.58, 5.43, 1.42], [6.34, 5.84, 2.34], [2.37, 4.44, 2.29], [4.66, 12.46, 6.87], [3.48, 10.42, 3.74], [5.92, 8.24, 3.14], [9.01, 2.99, 0.98], [5.03, 5.47, 6.07], [6.32, 12.69, 10.25], [2.53, 5.38, 6.05], [8.84, 0.92, 10.47], [10.89, 2.23, 11.12], [7.03, 12.13, 4.6], [8.44, 7.07, 14.19], [5.37, 7.56, 11.17], [13.01, 4.44, 1.59], [5.53, 4.63, 8.3], [2.38, 4.48, 13.16], [6.63, 0.19, 11.56], [14.22, 6.99, 4.4], [10.05, 6.61, 2.99], [4.78, 7.51, 13.63]], "Sb": [[0.63, 12.41, 12.4], [6.86, 13.59, 13.98], [7.77, 1.83, 8.19], [10.72, 12.81, 12.52], [9.35, 5.57, 5.41], [12.54, 7.27, 2.14], [3.78, 5.8, 9.94], [14.55, 13.62, 8.39], [8.62, 8.91, 3.2], [11.99, 0.41, 1.26], [10.81, 3.94, 13.28], [13.22, 2.52, 14.18], [12.03, 10.22, 3.31], [10.01, 10.07, 5.42], [13.83, 9.97, 13.05], [7.92, 6.9, 11.52], [0.49, 1.77, 10.4], [9.92, 11.02, 1.56], [8.3, 9.64, 8.41], [2.58, 0.62, 12.12], [8.17, 4.63, 8.65], [7.91, 12.5, 8.06], [1.3, 11.1, 8.22], [4.42, 9.35, 7.03], [13.38, 9.71, 7.8], [11.32, 3.4, 6.1], [4.9, 2.27, 11.37], [2.37, 8.55, 14.17], [3.99, 14.49, 3.1], [1.64, 0.63, 6.62], [2.67, 10.98, 10.83], [13.98, 7.14, 8.99], [11.26, 6.53, 9.91], [4.65, 2.11, 8.44], [2.48, 7.43, 7.9], [12.48, 6.21, 12.56], [10.08, 9.07, 10.78], [6.18, 3.88, 4.19], [5.62, 9.83, 9.68], [2.27, 12.77, 0.15], [7.62, 1.54, 2.93], [13.77, 1.08, 5.13]], "Te": [[9.19, 13.25, 3.32], [1.32, 10.73, 1.97], [6.64, 8.92, 0.23], [5.83, 14.56, 5.33], [5.38, 11.9, 2.4], [9.44, 1.26, 6.05], [4.4, 11.53, 13.43], [0.18, 4.36, 11.51], [5.55, 1.35, 1.02], [12.47, 10.74, 10.71], [0.99, 6.12, 0.2], [0.06, 3.7, 3.53], [9.49, 0.35, 13.93], [10.93, 7.65, 6.55], [2.49, 12.55, 5.2], [7.92, 11.46, 12.19], [0.38, 9.28, 5.49], [14.54, 14.45, 2.7], [12.13, 3.2, 8.89], [6.52, 7.64, 5.99], [3.69, 13.48, 9.24], [1.85, 3.11, 8.21], [11.08, 2.86, 2.74], [5.09, 5.11, 0.08], [12.68, 13.22, 6.29], [3.57, 2.71, 4.29], [1.58, 8.32, 11.46], [12.67, 0.35, 11.79], [10.78, 8.3, 14.11], [10.17, 13.51, 9.48], [2.28, 6.82, 3.76], [13.91, 5.48, 6.62], [2.01, 2.12, 14.47], [12.71, 12.16, 0.11], [7.76, 4.11, 11.4]]}}, "density": {"method": "The volume that VASP's r²SCAN+rVV10 gave after the learned potential's quench.", "known_error": "It was about 4% under the measured density in 32 chalcogenide glasses and films.", "g_per_cm3": 5.96}, "thermal_conductivity": {"method": "Calculated by the harmonic theory of Allen and Feldman, in r²SCAN+rVV10 without spin, by our plane-wave PAW DFT code. That relaxed the cell's atoms again at its volume, to 0.003 eV/Å, and found its force constants by perturbation theory, at 300 eV and Γ. They were interpolated to 4×4×4 wavevectors. The long-ranged forces of the Born charges are left out in this cell, where the filled and empty levels at that k-point, which may be a defect's, lie within 0.5 eV, and the levels there are smeared by 0.05 eV. A mode's diffusivity sums its couplings to the others by the heat flux, and we gave that sum's delta function a Gaussian's standard deviation of 0.31 meV, which is four spacings of the lower half of the modes. The modes have Bose–Einstein statistics, and the structure is frozen at every temperature. Anharmonicity, the long free paths of sound waves, any electrons' heat and a film's interfaces are left out.", "known_error": "It usually reads low, and it failed its check on changes. For about 35 chalcogenide glasses and films at room temperature, it gave a median of about 0.75 of the measured value, and 0.6 to 1.15 for eight in ten. Most bulk selenides read about 0.7, as did Ge₂Sb₂Te₅, the best-measured film, while one laboratory's films and two Te-rich glasses mostly read high. It followed the changes among bulk Ge–Ga–Se glasses, but among like tellurides it did worse than assuming none. Other temperatures are unchecked, and many such glasses soften or crystallise below 600 K.", "at_300_k_w_per_m_k": 0.176, "along_x_y_and_z_at_300_k_w_per_m_k": [0.184, 0.169, 0.175], "by_temperature_w_per_m_k": {"100 K": 0.165, "150 K": 0.172, "200 K": 0.174, "250 K": 0.176, "300 K": 0.176, "400 K": 0.177, "500 K": 0.177, "600 K": 0.177}}, "notes_on_the_results": {"remarks": ["1 of the 6 melts showed Bragg peaks at first, and ended amorphous only when cooled again, faster."]}, "run_times": ["r²SCAN+rVV10 relaxation, perturbation theory and Allen–Feldman sums in our DFT code (100 atoms): 1,206 s on 16 vCPUs (AMD EPYC)."]}